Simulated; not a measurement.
{"material": "amorphous As₂₈Ge₂₀Se₂₈Te₂₄", "family": "selector and phase-change alloys", "design": {"base": "Se", "second": "Te", "second_percent": 24, "third": "Ge", "third_percent": 20, "fourth": "As", "fourth_percent": 28}, "nominal_atomic_percent": {"As": 28.0, "Ge": 20.0, "Se": 28.0, "Te": 24.0}, "method": "One cell of this glass, which learned potentials quenched from the melt and DFT then relaxed. One cell's values scatter about the glass's. The melts were cooled under a load, which was chosen to bring six trial glasses near their measured densities. So fast a quench leaves more disorder than a real glass has, and the composition may really crystallise or unmix. The cells were relaxed in r²SCAN+rVV10 at one k-point, without spin, first by VASP and then more tightly by our DFT code, which moved this cell's atoms by up to 0.46 Å. The density, the neighbours, the spectrum and HSE06's levels are our DFT code's, of the cells as it left them. The moduli, the formation energy and any dielectric constant are VASP's, of the cells as VASP had left them. A cell counts as relaxed if no force is over 0.15 eV/Å. A learned potential proposes how the ions follow a strain or a field, and directions in which it slides are pinned. That can leave one cell's modulus a fifth too high. The moduli are Voigt's averages, an upper bound. Neighbours are counted within 0.4 Å of the sum of their covalent radii but not across four-membered rings, and their means are over the atoms. The mean bond length averages each kind of bond's median. The formation energy is from the elements' crystals and molecules, whose runs had their own cutoff and k-meshes, with no correction. The electrons' responses are plain r²SCAN's. The spectrum is our DFT code's, of independent electrons on a 2×2×2 mesh, with the empty bands raised by HSE06's shift. Tauc's line is fitted where α is 100,000 to 400,000 per cm. The index is at 1550 nm, from that spectrum alone. The index leaves out the defects' absorption, below the Tauc gap or under 0.25 eV in r²SCAN. From that cut up to the foot of the range of Tauc's fit, or to 0.2 eV above the cut if that is higher, ε₂ is capped by a curve of Tauc's form, (1 − cut/E)², which is scaled to meet the spectrum there, so that ε₂ falls to zero with no step. That shape is a choice. The cut, and the share of ε₂ that the cap keeps, are the whole glass's. A nearly gapless cell's index can be a fifth from the others'. In plain r²SCAN this cell's gap is 0.65 eV at Γ, but 0.54 eV on the spectrum's mesh, so a gap at Γ overstates its band gap.", "check_against_measurements": {"summary": "Against measurements on chalcogenide films and glasses, this method's mean error, and its root-mean-square error in a change, were: density 3% low and 4% (32 cases, and 1 with no value); Young's modulus 14% low and 20% (32 cases); index 7% high and 11% (18 cases); dielectric constant κ 4% high and 24% (8 cases, and 2 with no value); Tauc gap 22% low and 29% (27 cases). Over amorphous materials of all sorts, they were 1% high and 2% for 50 bond lengths, and 1% high and 13% for 53 coordination numbers. Between like materials the Tauc gap did no better than predicting no change. There were too few cases to judge dielectric constant κ. No formation energy or thermal conductivity was compared. The check didn't have the cap on the spectrum, or our DFT code's relaxation, spectra and levels, so the errors with those are untested.", "properties": {"density": {"bar": "met", "least_change_taken_as_resolved": "10%"}, "Young's modulus": {"bar": "missed, with an error in a change of 20%, against a bar of 13% and 44% for predicting no change", "least_change_taken_as_resolved": "22%"}, "refractive index": {"bar": "missed, with an error in a change of 11%, against a bar of 3.5% and 22% for predicting no change", "least_change_taken_as_resolved": "13%"}, "mean bond length": {"bar": "missed, with an error in a change of 2.7% among films, against a bar of 2% and 22% for predicting no change", "least_change_taken_as_resolved": "4%"}, "mean coordination number": {"bar": "missed, with an error in a change of 13% (15% among films), against a bar of 10% and 69% for predicting no change", "least_change_taken_as_resolved": "17%"}}, "failed": {"Tauc gap, between like materials": "an error in a change of 29%, against a bar of 9% and 24% for predicting no change"}}, "atoms_in_the_cell": {"As": 28, "Ge": 20, "Se": 28, "Te": 24}, "density_g_per_cm3": 4.793, "youngs_modulus_gpa": null, "mean_coordination": 2.7, "mean_bond_length_angstrom": 2.517, "formation_energy_ev_per_atom": -0.006, "refractive_index": 3.375, "tauc_gap_ev": 0.99, "bulk_modulus_gpa": null, "shear_modulus_gpa": null, "hse06_gap_between_levels_at_gamma_ev": 0.923, "failures": ["It gave no response to a field. As VASP had left it, its gap in r²SCAN is under 0.25 eV, which is too narrow for a finite field."], "structure_from_the_learned_potential": {"cubic_cell_side_angstrom": 14.395, "positions_angstrom": {"As": [[12.99, 14.185, 10.073], [10.765, 5.694, 5.824], [7.001, 2.028, 13.039], [3.97, 8.875, 9.34], [3.614, 12.757, 7.658], [6.113, 6.213, 10.64], [4.413, 0.037, 3.889], [4.213, 8.932, 13.191], [14.306, 9.17, 5.332], [5.75, 12.095, 6.527], [10.357, 13.647, 13.833], [3.392, 11.197, 12.513], [5.661, 7.7, 2.051], [0.783, 14.331, 11.226], [11.572, 8.421, 11.426], [4.846, 9.837, 0.993], [14.015, 11.581, 4.755], [8.333, 5.915, 6.311], [1.177, 2.375, 11.765], [12.791, 8.431, 7.303], [2.069, 5.089, 9.618], [4.639, 12.659, 14.179], [3.281, 7.09, 2.392], [13.807, 3.63, 10.526], [2.434, 5.938, 0.359], [0.218, 3.582, 1.995], [4.945, 12.045, 4.181], [11.392, 12.621, 11.233]], "Ge": [[8.66, 4.285, 8.132], [13.947, 7.876, 13.936], [13.932, 8.315, 10.647], [2.25, 7.894, 5.116], [7.697, 9.537, 4.768], [6.329, 8.29, 12.053], [12.705, 1.661, 13.698], [7.202, 5.336, 13.88], [10.715, 2.326, 4.834], [11.105, 9.657, 1.346], [1.631, 4.249, 7.334], [8.116, 14.182, 12.946], [11.555, 11.604, 4.561], [13.12, 10.643, 8.479], [11.979, 10.57, 12.585], [10.844, 7.858, 4.603], [5.371, 13.889, 10.669], [8.562, 13.735, 4.877], [4.113, 6.452, 9.196], [5.492, 4.067, 6.786]], "Se": [[14.289, 7.102, 8.661], [6.983, 12.275, 13.926], [7.765, 14.031, 10.559], [13.462, 3.827, 14.248], [10.547, 13.179, 6.054], [9.137, 1.165, 3.455], [2.524, 3.698, 1.312], [2.985, 2.965, 10.273], [2.623, 9.346, 1.788], [7.189, 3.971, 5.155], [5.503, 8.514, 4.266], [4.401, 0.45, 8.727], [9.861, 10.529, 13.715], [10.957, 11.207, 9.319], [4.648, 11.626, 10.539], [10.592, 9.837, 5.929], [10.817, 1.272, 0.629], [1.044, 7.35, 12.181], [0.26, 10.551, 10.284], [0.302, 6.622, 1.413], [12.945, 8.298, 3.534], [10.658, 4.437, 3.736], [13.764, 10.263, 14.239], [6.532, 3.399, 8.832], [11.803, 7.063, 13.374], [7.957, 7.563, 13.657], [4.769, 6.345, 6.903], [10.831, 11.928, 2.363]], "Te": [[0.593, 5.758, 5.508], [14.316, 13.988, 13.674], [2.422, 13.708, 5.489], [7.45, 11.935, 3.232], [13.989, 12.675, 7.123], [3.404, 2.682, 6.201], [13.233, 1.512, 4.993], [10.08, 2.189, 7.395], [0.104, 0.939, 2.544], [6.849, 0.077, 6.669], [6.59, 8.699, 8.513], [2.769, 9.644, 7.191], [9.014, 8.113, 2.782], [9.946, 7.685, 8.294], [9.036, 3.71, 12.974], [2.809, 14.093, 1.817], [9.828, 5.591, 10.082], [4.972, 4.871, 12.63], [4.206, 0.473, 12.788], [6.915, 4.661, 1.975], [6.117, 2.139, 1.143], [7.771, 9.93, 10.683], [11.82, 1.921, 11.159], [14.004, 2.708, 8.051]]}}, "structure_relaxed_by_dft": {"cubic_cell_side_angstrom": 14.513, "positions_angstrom": {"As": [[13.136, 14.176, 10.338], [10.617, 5.937, 5.944], [6.979, 1.832, 13.165], [3.734, 8.916, 9.334], [3.748, 12.747, 7.576], [5.978, 6.107, 10.459], [4.412, 0.209, 4.032], [4.407, 8.936, 13.177], [14.271, 9.182, 5.514], [5.89, 12.231, 6.384], [10.445, 13.759, 14.132], [3.718, 11.199, 12.377], [5.858, 7.666, 2.01], [0.845, 14.318, 11.423], [11.778, 8.519, 11.646], [5.183, 9.783, 0.847], [14.037, 11.606, 4.922], [8.125, 6.142, 6.491], [1.301, 2.264, 11.858], [12.85, 8.551, 7.513], [1.892, 5.004, 9.664], [4.873, 12.593, 14.118], [3.447, 7.208, 2.375], [13.957, 3.508, 10.765], [2.516, 6.007, 0.436], [0.486, 3.59, 2.177], [5.063, 12.344, 4.035], [11.463, 12.715, 11.542]], "Ge": [[8.461, 4.432, 8.242], [14.164, 7.988, 14.136], [14.1, 8.4, 10.817], [2.053, 7.887, 5.186], [7.759, 9.878, 4.639], [6.385, 8.146, 11.892], [12.988, 1.67, 13.999], [7.288, 5.201, 13.723], [10.758, 2.535, 5.095], [11.257, 9.809, 1.469], [1.365, 4.228, 7.38], [8.297, 14.244, 12.95], [11.578, 11.701, 4.726], [13.178, 10.763, 8.646], [12.129, 10.654, 12.821], [10.805, 8.07, 4.681], [5.611, 13.9, 10.584], [8.704, 13.952, 4.944], [3.83, 6.46, 9.236], [5.327, 4.193, 6.681]], "Se": [[14.41, 7.203, 8.808], [7.199, 12.217, 13.736], [7.965, 14.238, 10.504], [13.742, 3.836, 0.073], [10.617, 13.329, 6.186], [9.273, 1.343, 3.646], [2.762, 3.785, 1.414], [2.927, 2.879, 10.155], [2.902, 9.46, 1.635], [7.098, 4.377, 5.111], [5.672, 8.662, 4.189], [4.397, 0.312, 8.768], [10.011, 10.505, 13.936], [11.042, 11.337, 9.507], [5.198, 11.538, 10.505], [10.571, 9.958, 6.115], [11.058, 1.244, 0.743], [1.122, 7.463, 12.338], [0.247, 10.659, 10.42], [0.451, 6.825, 1.531], [12.94, 8.364, 3.651], [10.49, 4.644, 3.957], [13.966, 10.382, 14.403], [6.293, 3.446, 8.731], [12.043, 7.119, 13.556], [8.026, 7.46, 13.526], [4.438, 6.435, 6.882], [10.912, 12.077, 2.512]], "Te": [[0.346, 5.798, 5.599], [0.157, 14.153, 13.919], [2.435, 13.784, 5.542], [7.57, 12.343, 3.106], [14.036, 12.783, 7.239], [3.247, 2.737, 6.221], [13.212, 1.795, 5.112], [9.937, 2.393, 7.603], [0.551, 1.009, 2.812], [6.942, 0.102, 6.714], [6.159, 8.541, 8.219], [2.533, 9.725, 7.188], [9.107, 8.4, 2.737], [9.741, 8.01, 8.859], [9.125, 3.557, 12.85], [3.006, 0.027, 1.796], [9.533, 5.625, 10.339], [4.991, 4.852, 12.567], [4.399, 0.26, 12.726], [6.724, 4.56, 1.669], [6.925, 1.793, 1.231], [7.836, 9.751, 10.203], [12.044, 1.799, 11.461], [13.9, 2.664, 8.169]]}}, "structure_as_vasp_had_left_it": {"cubic_cell_side_angstrom": 14.477, "positions_angstrom": {"As": [[13.103, 14.176, 10.221], [10.761, 5.853, 5.894], [7.022, 1.901, 13.162], [3.833, 8.921, 9.359], [3.679, 12.784, 7.586], [6.049, 6.187, 10.568], [4.331, 0.147, 3.918], [4.238, 8.961, 13.25], [14.296, 9.245, 5.393], [5.816, 12.213, 6.402], [10.423, 13.68, 14.066], [3.556, 11.288, 12.557], [5.779, 7.661, 2.077], [0.858, 14.307, 11.302], [11.659, 8.431, 11.605], [5.048, 9.786, 0.944], [14.017, 11.658, 4.819], [8.301, 6.118, 6.464], [1.287, 2.294, 11.784], [12.753, 8.415, 7.424], [1.995, 5.066, 9.603], [4.87, 12.717, 14.174], [3.376, 7.178, 2.46], [13.934, 3.56, 10.65], [2.488, 5.993, 0.472], [0.376, 3.574, 2.122], [4.969, 12.245, 4.051], [11.444, 12.664, 11.42]], "Ge": [[8.62, 4.424, 8.23], [14.065, 7.904, 14.09], [13.98, 8.247, 10.771], [2.135, 7.956, 5.135], [7.766, 9.834, 4.66], [6.281, 8.234, 12.026], [12.944, 1.632, 13.879], [7.176, 5.231, 13.802], [10.769, 2.452, 5.008], [11.184, 9.787, 1.407], [1.525, 4.269, 7.308], [8.268, 14.228, 12.919], [11.531, 11.691, 4.655], [13.095, 10.629, 8.581], [12.093, 10.596, 12.713], [10.873, 8.005, 4.633], [5.486, 13.911, 10.624], [8.605, 13.917, 4.864], [3.99, 6.475, 9.198], [5.466, 4.19, 6.733]], "Se": [[14.281, 7.067, 8.755], [7.154, 12.202, 13.675], [7.861, 14.206, 10.499], [13.67, 3.816, 14.46], [10.481, 13.254, 6.141], [9.224, 1.33, 3.563], [2.676, 3.756, 1.45], [2.956, 2.909, 10.124], [2.796, 9.449, 1.811], [7.22, 4.317, 5.143], [5.655, 8.648, 4.264], [4.394, 0.394, 8.75], [9.953, 10.502, 13.824], [10.962, 11.286, 9.438], [4.82, 11.615, 10.553], [10.577, 9.905, 6.05], [11.028, 1.222, 0.695], [1.033, 7.296, 12.301], [0.185, 10.515, 10.372], [0.393, 6.764, 1.535], [12.966, 8.417, 3.542], [10.649, 4.559, 3.86], [13.911, 10.31, 14.324], [6.447, 3.494, 8.804], [11.907, 7.082, 13.563], [7.891, 7.493, 13.674], [4.641, 6.432, 6.882], [10.827, 12.058, 2.436]], "Te": [[0.502, 5.81, 5.5], [0.117, 14.055, 13.779], [2.374, 13.792, 5.511], [7.462, 12.252, 3.074], [13.961, 12.686, 7.214], [3.393, 2.735, 6.203], [13.195, 1.549, 5.118], [9.989, 2.312, 7.533], [0.422, 0.971, 2.722], [6.869, 0.134, 6.652], [6.375, 8.723, 8.446], [2.687, 9.733, 7.176], [9.095, 8.316, 2.747], [10.114, 7.88, 8.625], [9.101, 3.671, 12.983], [2.855, 14.245, 1.749], [9.813, 5.628, 10.25], [4.939, 4.828, 12.557], [4.344, 0.392, 12.761], [6.645, 4.541, 1.782], [6.721, 1.785, 1.26], [7.815, 9.799, 10.578], [12.007, 1.847, 11.328], [13.966, 2.739, 8.062]]}}, "notes_on_the_results": {"why_null": "Values of youngs_modulus_gpa, bulk_modulus_gpa and shear_modulus_gpa that aren't known to be sound are left out."}, "run_times": ["melt and quench on a learned NEP in LAMMPS, and an anneal on PET-MAD-S 1.6, 6 runs (100 atoms): 939 to 1,205 s each on 4 vCPUs (AMD EPYC).", "r²SCAN+rVV10 relaxation in our DFT code, 6 runs (100 atoms): 89 to 374 s each on 8 vCPUs (AMD EPYC, Intel Xeon).", "r²SCAN optical spectrum and HSE06 levels in our DFT code, 6 runs (100 atoms): 111 to 282 s each on 16 vCPUs (AMD EPYC, Intel Xeon)."]}